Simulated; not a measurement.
{"formula": "ScHfN2", "space_group": "R-3m", "property": "surface energy and work function", "of": {"face": "(1 0 -1 4)", "termination": "ScHfN2, with ScHfN2 at 2.26 Å beneath it as cut"}, "method": {"name": "r²SCAN on a slab", "program": "dft", "known_error": "In our r²SCAN tests, work functions were 0.2 eV too low on average and up to 0.7 (37 faces of 16 crystals), and five elements' mean surface energies within 21% of measurement; compounds' are untested."}, "notes": ["The surface stress is rough: in our test on one face of a metal, it went from 0.8 to 1.9 N/m with the mesh and the thickness.", "The slab is bare and stoichiometric. A learned potential (PET-OMat) chose its cut and starting positions, from which r²SCAN relaxed it. A reconstruction may have been missed, and no other thickness was tried.", "The values leave out spin–orbit coupling."], "structure": {"cell": {"a": 3.188, "c": 15.632}, "sites": [["Sc", "3a", 0, 0, 0], ["Hf", "3b", 0, 0, 0.5], ["N", "6c", 0, 0, 0.2484]], "relaxed_in": "r²SCAN", "starting_structure": "a calculated one, made by putting other elements into a structure from the Materials Project or the Crystallography Open Database and relaxing it with the learned potential PET-OMat", "slab": {"atoms": 28, "thickness_A": 15.8, "surface_cell": {"a": 3.19, "b": 6.38, "gamma": 90.0}}}, "values": {"surface_energy_J_per_m2": 1.55, "work_function_eV": 1.92, "tensile_surface_stress_averaged_over_directions_N_per_m": 3.4, "outer_atoms_move_out_from_slab_middle_A": {"N": 0.01, "Sc": -0.07, "Hf": -0.11}}, "ground_state": {"method": "r²SCAN", "program": "dft", "energy_above_hull_meV_per_atom": 0, "magnetic_order": "none"}, "notes_on_the_results": {"notes": ["The cut breaks 19.7 Sc–Hf (3.19 Å), 9.8 Hf–Hf (3.19 Å), 9.8 Hf–N (2.24 Å), 9.8 Sc–N (2.27 Å) and 9.8 Sc–Sc (3.19 Å) bonds per nm², for the two new faces together."]}, "run_times": {"this_property": ["The learned potential PET-OMat, first guess at the structure, which DFT may not use (4 atoms): 9 s on 4 vCPUs (AMD EPYC).", "The learned potential PET-OMat, screening and relaxations of candidate slabs, 3 runs (at most 112 atoms): from 22 s (1 face) to 98 s (13 faces) on 16 vCPUs, summing to 2.5 min.", "r²SCAN relaxation in a fixed cell (28 atoms, 72 k-points, cell with vacuum, 6 steps): 2.1 min on 4 vCPUs (Intel Xeon Platinum 8124M).", "r²SCAN single point, 2 runs: 34 s (4 atoms, 4,437 k-points) and 3.4 min (28 atoms, 153 k-points, cell with vacuum) on 4 vCPUs (Intel Xeon).", "r²SCAN relaxation in a fixed cell, 3 runs (cell with vacuum): from 28 s (24 atoms, 84 k-points, 5 steps) to 86 s (48 atoms, 42 k-points, 6 steps) on 16 vCPUs (AMD EPYC), summing to 3.0 min.", "r²SCAN single point, 5 runs: from 18 s (8 atoms, 2,160 k-points) to 1.9 min (48 atoms, 90 k-points, cell with vacuum) on 16 vCPUs (AMD EPYC), summing to 4.3 min.", "r²SCAN single point (4 atoms, 4,080 k-points): 57 s on 4 vCPUs (AMD EPYC).", "Together these used 3.1 vCPU-hours.", "These runs were for 4 cuts of its faces together."]}}